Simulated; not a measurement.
{"formula": "Be2Si2AsP3", "space_group": "C2", "property": "second-order optical susceptibility", "method": {"name": "r²SCAN perturbation theory to third order, for the electrons at low frequency with the ions held", "program": "The DFT code, with our own scripts for the figures over directions", "known_error": "In our tests on CdTe, ZnGeP₂, GaAs and ZnO, whose gaps in r²SCAN are under 1.5 eV, the largest entries were 1.2, 1.2, 1.35 and 3.2 times those measured with infrared light (ZnO's by Zu et al., arXiv:2304.14532), and a smaller entry was far rougher."}, "notes": ["The response has local fields but no excitons, and keeps r²SCAN's own gap, which is about 1.4 eV on its k-mesh, though a mesh can miss the band edges.", "d is half of χ⁽²⁾, in Voigt's notation with x along a, y along b and z normal to both. Symmetry, and Kleinman's at low frequency, gives the entries that aren't listed, and all change sign in the inverted crystal.", "A powder's d is Kurtz and Perry's root mean square over orientations, which ignores phase matching. The largest d is a size, without its sign.", "The remaining notes are on the crystal's structure and ground state.", "The gap in r²SCAN is typically 20 to 30% too narrow, by our tests."], "structure": {"cell": {"a": 11.519, "b": 5.168, "c": 5.174, "beta": 116.53}, "sites": [["Be", "4c", 0.128, 0, 0.8702], ["Si", "4c", 0.1268, 0.4867, 0.3824], ["As", "2a", 0, 0.761, 0], ["P", "2b", 0, 0.2283, 0.5], ["P", "4c", 0.25, 0.2424, 0.2379]], "relaxed_in": "r²SCAN", "starting_structure": "a calculated one from the Open Quantum Materials Database"}, "values": {"powder_d_pm_per_V": 18.3, "largest_d_with_pump_and_harmonic_polarised_alike_pm_per_V": 26.5, "light_polarised_for_that_d": "at θ = 73° from z and φ = 143° from x", "d_pm_per_V": {"d16": -17.0, "d14": 14.8, "d23": 14.7, "d22": -0.79}, "refractive_indices_for_light_polarised": {"at θ = 3° from z and φ = 0° from x": 2.975, "along b": 2.985, "at θ = 87° from z and φ = 180° from x": 3.01}, "miller_ratio_pm_per_V": 0.037}, "ground_state": {"method": "r²SCAN", "program": "dft", "energy_above_hull_meV_per_atom": 4, "magnetic_order": "none"}, "notes_on_the_results": {"notes": ["Miller's ratio is the powder's d over the cube of the mean linear susceptibility. The run bounds its own numerical error at 0.01 pm/V in an entry of d."]}, "run_times": {"this_property": ["r²SCAN DFPT Raman tensors and χ⁽²⁾ with their ground state (8 atoms, 5×5×5 k-mesh, 11×11×11 k-mesh for the density and further k-points of its own for the field's response): 4.8 min on 16 vCPUs (AMD EPYC)."]}}